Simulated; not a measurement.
{"material": "amorphous SiO₂/largely crystalline HfO₂ with an oxide layer of 75% Sc and 25% Ag", "family": "dipole layers between amorphous silica and largely crystalline hafnia", "design": {"dopant": "Sc", "codopant": "Ag", "share": 25}, "added_cations_1e14_per_cm2": {"Ag": 1.81, "Sc": 5.44}, "method": "Learned potentials made this structure. NEP89 quenched the two films, and PET-MAD relaxed them, and then, with every mass set to 25 u, melted the middle of the stack at 5000 K, held it at 3200 K for 4.5 ps, cooled it to 1400 K in 9 ps and then to 100 K, and relaxed it. r²SCAN at 500 eV (PAW, Γ point, dipole correction) then relaxed it for up to 12 steps, towards 0.12 eV/Å. Atoms tagged 0 stayed where the potentials put them, and those tagged 2 moved as one body. The undoped stacks' and crystalline oxides' values were calculated beforehand in the DFT code, with the same PAW files. A threshold shift is the vacuum step of a blank, which is the same stack with a layer of HfO₂, less this stack's.", "check_against_measurements": "This method missed its check: for six elements, differences between mean shifts were 0.32 V off, where 0.25 was allowed and predicting no change gives 0.44. That supports a large change's direction, and not its size. The other quantities are unchecked. No measured shift was compared for Ag. Measured with Sc alone, in other stacks: −0.05 V for a whole film of its oxide, with fixed charge taken out (Adachi et al., ECS Transactions 11(4), 157, 2007).", "limits": "There is no silicon channel, gate metal or fixed charge, and the layer was put at the interface by hand. The potentials have no explicit long-range electrostatics. PET-MAD's energies favour large dipoles more than r²SCAN's do, so it probably exaggerates differences between layers. The slab's free faces can set its gap. The melt's height is fixed by an assumed volume for each oxide, which the added thickness mostly repeats.", "note": "This is one small glass. Its step scatters from glass to glass by 0.6 to 1.2 V, depending on the layer, so only the mean of many is a prediction. A state's shares are as the DFT code divides it among the atoms, and another division would give other shares.", "zero_of_the_shifts": "The blank only adds HfO₂ to HfO₂, which should shift nothing, yet its vacuum step lies 0.26 ± 0.05 V from that of the stack with no layer, for an unknown cause. So the zero of these shifts is unsure by about that much, and those from the blank were mostly more negative than the measured ones.", "threshold_shift_of_all_cells_V": {"mean": -0.388, "standard_error": 0.074, "cells": 125, "mean_from_the_stack_with_no_layer": -0.122}, "r2SCAN": {"vacuum_step_hafnia_less_silica_eV": -2.071, "slab_gap_eV": 2.479, "highest_filled_state_shares": {"O": 0.95, "Si": 0.05, "Hf": 0.0, "Sc": 0.0, "Ag": 0.0}, "lowest_empty_state_shares": {"O": 0.44, "Si": 0.0, "Hf": 0.18, "Sc": 0.05, "Ag": 0.33}, "threshold_shift_V": 0.453, "largest_force_left_eV_per_angstrom": 0.086, "dopants": {"Ag": {"effective_coordination_number": 3.16, "oxygen_bond_angstrom": 2.387, "share_of_its_oxygens_on_Si": 0.0, "share_of_its_oxygens_on_Hf": 1.0}, "Sc": {"effective_coordination_number": 4.78, "oxygen_bond_angstrom": 2.072, "share_of_its_oxygens_on_Si": 0.43, "share_of_its_oxygens_on_Hf": 0.74}}, "Si_O_Si_bridges": 42, "oxygens_on_one_Si": 12, "O_O_bonds": 0}, "structure_from_the_learned_potentials": {"cell_angstrom": [10.5, 10.5, 29.0], "elements": "O O O O Si O Si O O O O O Si O O Si Si Si O Si Si O O O Si O Si O O Si O O O Si O O O O O Si Si O O Si O O O O O Si Si O O O O O O Si Si O Si O O O Si Si O O Si O O Si O O Hf Hf O O O O O O O O O Hf Hf O Hf O Hf Hf Hf Hf O O Hf O Hf O O O O O O O O Hf Hf O Hf Hf Hf O O O Hf O O O O O O Hf O Hf O O O O O O Hf Hf O O O Hf O O O O Hf Hf O O O O Sc Sc Ag Sc Sc Sc O O Sc O O O Ag O", "tags": "101100001101111010111001000011101101111100010001011101000000111001010010112112121122211212111222212212111212222211222221211211111212212111122212111111111111111111", "positions_angstrom": [[3.83, 8.058, 10.623], [8.443, 6.073, 7.95], [5.42, 5.981, 10.291], [3.077, 0.212, 10.526], [9.724, 2.888, 8.431], [2.887, 0.908, 8.136], [4.263, 3.494, 7.103], [10.034, 6.24, 5.94], [0.534, 8.849, 10.385], [0.608, 3.1, 14.008], [4.219, 4.968, 6.437], [9.528, 6.648, 10.423], [3.43, 1.714, 9.513], [0.444, 7.42, 12.563], [0.85, 4.37, 11.724], [7.697, 0.242, 5.961], [10.321, 3.956, 12.879], [8.454, 5.959, 6.317], [7.022, 1.796, 11.359], [2.398, 4.086, 11.232], [4.804, 7.399, 15.149], [3.634, 6.554, 8.298], [2.22, 6.694, 6.134], [9.142, 3.014, 12.214], [1.938, 1.7, 7.049], [7.77, 4.581, 5.726], [6.352, 8.117, 6.22], [4.83, 7.526, 6.076], [7.774, 4.573, 10.379], [6.033, 0.633, 10.717], [6.287, 4.609, 12.589], [3.028, 2.708, 6.347], [8.9, 8.771, 9.001], [9.009, 5.558, 9.392], [8.655, 2.882, 7.244], [8.996, 2.147, 9.692], [3.719, 6.239, 14.838], [2.625, 6.824, 17.652], [2.415, 2.65, 10.478], [8.217, 2.795, 10.944], [7.491, 9.409, 8.604], [9.236, 10.458, 5.517], [0.541, 7.594, 8.035], [2.948, 9.638, 14.433], [6.641, 9.567, 5.488], [3.904, 3.24, 8.696], [10.012, 4.357, 9.066], [6.862, 9.99, 9.945], [6.643, 8.289, 7.803], [3.892, 6.556, 9.914], [6.589, 5.534, 11.297], [3.045, 9.323, 12.853], [7.672, 0.173, 7.595], [1.772, 8.802, 15.138], [0.144, 10.117, 7.802], [0.609, 8.67, 5.634], [5.844, 3.1, 6.932], [0.024, 8.908, 8.883], [0.727, 7.261, 6.434], [7.322, 1.73, 5.409], [10.035, 7.959, 11.376], [3.346, 3.953, 12.522], [2.823, 5.494, 10.489], [1.306, 0.767, 5.877], [0.179, 10.134, 6.172], [3.721, 9.544, 11.372], [0.671, 2.4, 7.85], [8.876, 8.926, 11.974], [3.73, 6.478, 6.701], [7.495, 7.1, 5.674], [5.054, 1.453, 9.802], [7.357, 3.101, 6.315], [8.456, 5.334, 16.187], [4.529, 1.825, 19.95], [7.45, 7.094, 23.163], [1.935, 2.469, 15.29], [10.036, 8.818, 16.151], [8.597, 1.844, 23.591], [5.312, 7.031, 16.692], [8.924, 3.596, 21.778], [1.915, 1.738, 19.101], [9.733, 8.946, 19.997], [3.347, 5.341, 23.589], [0.95, 3.592, 21.585], [0.91, 8.844, 23.544], [0.354, 0.946, 18.173], [8.595, 3.376, 19.552], [8.599, 8.842, 23.591], [10.28, 5.165, 17.001], [6.198, 3.596, 21.578], [7.626, 5.86, 14.011], [3.33, 0.318, 19.282], [1.219, 8.106, 17.13], [7.45, 3.594, 23.165], [3.353, 8.848, 23.588], [6.157, 8.846, 23.532], [4.789, 8.846, 22.058], [6.219, 4.892, 15.127], [10.041, 8.845, 22.069], [3.352, 1.845, 23.587], [4.309, 8.982, 15.194], [3.669, 3.594, 21.77], [0.582, 1.405, 16.314], [9.29, 5.282, 19.995], [7.366, 6.742, 12.033], [3.673, 7.095, 21.778], [3.127, 0.711, 14.835], [4.789, 1.846, 22.058], [7.452, 0.093, 23.164], [0.908, 1.846, 23.546], [10.04, 1.845, 22.07], [2.202, 3.593, 23.168], [8.185, 0.044, 19.745], [4.328, 0.8, 17.623], [8.922, 7.098, 21.773], [6.152, 5.345, 23.535], [2.202, 7.094, 23.169], [6.199, 7.093, 21.576], [0.951, 7.097, 21.584], [7.075, 3.975, 18.448], [3.672, 0.097, 21.771], [0.737, 6.377, 15.738], [6.406, 9.519, 17.096], [2.207, 0.094, 23.17], [5.305, 10.113, 11.828], [5.759, 8.264, 18.422], [3.629, 3.528, 15.3], [9.718, 1.641, 19.957], [7.175, 1.738, 19.406], [0.905, 5.349, 23.536], [8.384, 7.72, 14.487], [8.595, 5.347, 23.588], [4.786, 5.344, 22.06], [6.534, 5.278, 17.061], [6.156, 1.847, 23.532], [4.428, 9.05, 19.684], [8.934, 0.088, 17.877], [5.56, 2.463, 18.282], [7.157, 6.709, 18.402], [8.925, 0.094, 21.778], [0.951, 0.093, 21.589], [6.2, 0.094, 21.578], [8.804, 7.22, 19.542], [10.036, 5.348, 22.064], [7.083, 10.196, 14.589], [6.39, 1.953, 16.501], [1.64, 9.808, 18.223], [4.721, 4.322, 17.728], [8.229, 9.452, 16.069], [0.002, 7.654, 14.423], [2.079, 3.916, 19.566], [5.436, 0.366, 15.835], [3.162, 5.197, 16.628], [4.546, 4.538, 13.863], [10.242, 6.878, 18.132], [5.94, 7.36, 14.023], [7.238, 8.794, 13.028], [9.445, 5.144, 13.558], [7.256, 8.787, 19.64], [1.525, 4.017, 16.741], [8.593, 2.166, 16.218], [9.768, 3.354, 17.966]]}, "structure_after_r2SCAN": {"cell_angstrom": [10.5, 10.5, 29.0], "elements": "O O O O Si O Si O O O O O Si O O Si Si Si O Si Si O O O Si O Si O O Si O O O Si O O O O O Si Si O O Si O O O O O Si Si O O O O O O Si Si O Si O O O Si Si O O Si O O Si O O Hf Hf O O O O O O O O O Hf Hf O Hf O Hf Hf Hf Hf O O Hf O Hf O O O O O O O O Hf Hf O Hf Hf Hf O O O Hf O O O O O O Hf O Hf O O O O O O Hf Hf O O O Hf O O O O Hf Hf O O O O Sc Sc Ag Sc Sc Sc O O Sc O O O Ag O", "tags": "101100001101111010111001000011101101111100010001011101000000111001010010112112121122211212111222212212111212222211222221211211111212212111122212111111111111111111", "positions_angstrom": [[3.825, 7.984, 10.597], [8.443, 6.073, 7.95], [5.323, 5.838, 10.253], [3.028, 0.147, 10.542], [9.724, 2.888, 8.431], [2.887, 0.908, 8.136], [4.263, 3.494, 7.103], [10.034, 6.24, 5.94], [0.514, 8.826, 10.395], [0.524, 2.888, 13.979], [4.219, 4.968, 6.437], [9.508, 6.603, 10.422], [3.394, 1.697, 9.509], [0.413, 7.38, 12.562], [0.84, 4.278, 11.739], [7.697, 0.242, 5.961], [10.31, 3.826, 12.866], [8.454, 5.959, 6.317], [7.023, 1.693, 11.335], [2.338, 4.033, 11.114], [4.728, 6.988, 15.051], [3.634, 6.554, 8.298], [2.22, 6.694, 6.134], [9.06, 3.001, 12.197], [1.938, 1.7, 7.049], [7.77, 4.581, 5.726], [6.352, 8.117, 6.22], [4.83, 7.526, 6.076], [7.732, 4.474, 10.284], [5.972, 0.562, 10.738], [6.276, 4.375, 12.454], [3.028, 2.708, 6.347], [8.897, 8.781, 9.014], [8.997, 5.538, 9.374], [8.655, 2.882, 7.244], [9.017, 2.112, 9.682], [3.66, 5.827, 14.717], [2.702, 6.421, 17.563], [2.274, 2.6, 10.355], [8.177, 2.73, 10.903], [7.491, 9.409, 8.604], [9.236, 10.458, 5.517], [0.541, 7.594, 8.035], [2.813, 9.22, 14.405], [6.641, 9.567, 5.488], [3.904, 3.24, 8.696], [10.012, 4.357, 9.066], [6.775, 9.937, 9.923], [6.643, 8.289, 7.803], [3.83, 6.494, 9.897], [6.514, 5.36, 11.195], [2.972, 9.086, 12.806], [7.672, 0.173, 7.595], [1.679, 8.309, 15.092], [0.144, 10.117, 7.802], [0.609, 8.67, 5.634], [5.844, 3.1, 6.932], [0.024, 8.908, 8.883], [0.727, 7.261, 6.434], [7.322, 1.73, 5.409], [10.017, 7.913, 11.366], [3.414, 3.846, 12.276], [2.69, 5.473, 10.411], [1.306, 0.767, 5.877], [0.179, 10.134, 6.172], [3.662, 9.451, 11.359], [0.671, 2.4, 7.85], [8.786, 8.802, 11.925], [3.73, 6.478, 6.701], [7.495, 7.1, 5.674], [4.991, 1.456, 9.888], [7.357, 3.101, 6.315], [8.41, 4.871, 16.099], [4.452, 1.296, 19.813], [7.398, 6.528, 23.014], [1.802, 2.048, 15.216], [9.926, 8.091, 16.146], [8.546, 1.279, 23.442], [5.295, 6.566, 16.549], [8.872, 3.03, 21.629], [1.845, 1.21, 18.967], [9.673, 8.38, 19.85], [3.296, 4.775, 23.44], [0.899, 3.026, 21.436], [0.86, 8.278, 23.395], [0.259, 0.5, 18.016], [8.498, 2.816, 19.421], [8.548, 8.277, 23.442], [10.209, 4.622, 16.92], [6.147, 3.031, 21.43], [7.53, 5.543, 13.896], [3.253, -0.213, 19.137], [1.185, 7.583, 17.081], [7.399, 3.029, 23.016], [3.302, 8.282, 23.439], [6.106, 8.28, 23.384], [4.738, 8.281, 21.909], [6.185, 4.474, 14.979], [9.99, 8.279, 21.92], [3.301, 1.279, 23.438], [4.207, 8.562, 15.119], [3.618, 3.029, 21.621], [0.373, 0.939, 16.126], [9.187, 4.716, 19.859], [7.311, 6.539, 11.948], [3.622, 6.529, 21.629], [2.936, 0.283, 14.848], [4.738, 1.281, 21.909], [7.402, -0.473, 23.016], [0.857, 1.28, 23.397], [9.989, 1.28, 21.921], [2.151, 3.027, 23.019], [8.124, -0.509, 19.598], [4.28, 0.272, 17.505], [8.871, 6.532, 21.624], [6.101, 4.78, 23.386], [2.151, 6.529, 23.02], [6.148, 6.527, 21.428], [0.9, 6.532, 21.435], [6.985, 3.463, 18.34], [3.621, -0.469, 21.622], [0.832, 5.762, 15.722], [6.378, 9.024, 17.003], [2.156, -0.472, 23.021], [5.238, 10.031, 11.835], [5.695, 7.744, 18.294], [3.468, 3.13, 15.099], [9.644, 1.086, 19.82], [7.103, 1.179, 19.238], [0.854, 4.783, 23.388], [8.306, 7.377, 14.367], [8.544, 4.781, 23.439], [4.735, 4.778, 21.911], [6.448, 4.767, 16.937], [6.105, 1.282, 23.383], [4.366, 8.52, 19.557], [8.898, -0.461, 17.744], [5.477, 1.97, 18.159], [7.078, 6.17, 18.288], [8.874, -0.471, 21.63], [0.9, -0.472, 21.44], [6.149, -0.472, 21.429], [8.734, 6.664, 19.412], [9.985, 4.782, 21.915], [7.028, 9.801, 14.544], [6.294, 1.52, 16.362], [1.556, 9.334, 18.071], [4.64, 3.828, 17.541], [8.197, 8.944, 15.973], [-0.085, 7.027, 14.38], [1.913, 3.406, 19.336], [5.4, -0.125, 15.751], [3.022, 4.781, 16.468], [4.514, 4.142, 13.759], [10.255, 6.273, 18.088], [5.872, 6.988, 13.936], [7.174, 8.503, 12.941], [9.52, 5.076, 13.561], [7.193, 8.241, 19.517], [1.501, 3.45, 16.79], [8.498, 1.629, 15.96], [9.679, 2.778, 17.842]]}, "run_times": ["melt and quench of 2 cells with the learned potential PET-MAD, 64 runs (162 atoms): 1,986 to 4,595 s each on 4 vCPUs (AMD EPYC, Intel Xeon).", "r²SCAN relaxation, 125 runs (162 atoms): 136 to 668 s each on 16 vCPUs (AMD EPYC, Intel Xeon).", "HSE06 single point, 4 runs (162 atoms): 524 to 683 s each on 16 vCPUs (AMD EPYC)."]}